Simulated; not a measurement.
{"film": "amorphous InGaZnO₄", "defect": "an oxygen vacancy", "method": "Plane-wave PAW DFT in VASP 6.6.1, with the potentials In_d, Ga_d_GW, Zn, O and H, at 450 eV, in a periodic amorphous cell of about 72 metal atoms, made self-consistent at the one k-point (¼, ¼, ¼). Each run begins with a rough one in PBEsol, which in a charged cell gives a BRMIX warning, as it starts from neutral atoms. Every run is a single point at a structure that r²SCAN relaxed in our DFT code, in a cell that a learned potential had quenched. A defect's structure is a minimum from a search about one site. It needn't be the lowest there, nor its charge the stable one. The cell has one defect for about 100 O, and a uniform background cancels any charge. Its O are matched to the perfect film's by the least movement, which also names any vacant site, and a distance from the defect is from the nearest of that site and its H. The O K edge is the absorption of X-rays by one O's 1s electron, in the dipole approximation, as the mean of three polarisations. The cell is made self-consistent, without spin, with a whole 1s electron or half of one taken from that O and from the cell, in the meta-GGA r²SCAN or LAK. With that density held, the empty levels are found at four special k-points. A line's energy is its level, plus the cost in total energy of the whole hole in the same functional, plus one constant for each method, which puts crystalline ZnO's highest peak at 537.6 eV, the median of seven published spectra, which span 1.1 eV. Lines are Gaussians, 1 eV wide at half height, and there are no vibrations or excitations of a second electron. Everything is for 528 to 548 eV. The edge is where the cross-section first reaches 0.25 Mb, the mean energy is weighted by it, and a peak is a maximum that stands out by 3% of the highest. An initial-state shift is the depth of r²SCAN's 1s level with no hole, less the mean in the perfect cell. For that, the levels of the half of the atoms that lie furthest from the defect are aligned with the perfect cell's. The O is the hydroxyl's, or at a vacancy the one within 4 Å whose level the vacancy changes most, up or down. It's compared with the O at the same site of the perfect film. A film's spectrum would be the mean over all its O. In, Ga and Zn count as bonded to O within 2.65, 2.35 and 2.5 Å, and to H within 2.45, 2.2 and 2.25, and H to O within 1.3.", "film's_making": "The film is modelled by 8 cubic, periodic and stoichiometric cells of 168 atoms, with no surface and no hydrogen of their own. A learned potential cooled each from a melt, at 10 K/ps from 1,900 to 700 K, at no pressure. r²SCAN relaxed the cells to zero pressure, though a cube keeps a shear stress of about 1 GPa, and aged them: it put a vacancy (neutral, and +2) or a proton at each O, or a hydride beside each metal atom, relaxed, undid that and relaxed again, and kept any form that was over 0.04 eV lower with no O–O or metal–metal bond. A wider search can still find lower ones. A sputtered or ALD film isn't made so, and its structure may differ.", "known_errors": "At three sites in r²SCAN with a whole hole, a 3×3×3 mesh in place of the four k-points changed the cross-section by 1% on average, and moved the edge and peaks by at most 0.1 eV, though a faint peak can come or go. No larger cell was tried, and no second code has repeated a spectrum.", "lab_check": "Six measured peaks of crystalline β-Ga₂O₃, In₂O₃ and Mg(OH)₂ were compared with our nearest ones. On the scale that we had fixed beforehand, from the highest peaks of ZnO and MgO, r²SCAN's with a whole hole were 1.0 eV off on average, or 30% of the peaks' spacing, which misses our bar of 15%. That matched different peaks of MgO, so after seeing the spectra we set the scale here on ZnO alone. On it the miss is 0.5 eV (15%) with a whole hole in either functional, which is no fresh test. Half a hole does as well on the oxides, but gives no separate first peak in the hydroxide. The heights weren't checked, and we found no measured spectrum of a film like these or of a defect.", "series": "O K edges: oxygen vacancies in amorphous InGaZnO₄", "cell": {"name": "cell 3, site 113", "atoms_with_no_defect": "In24 Ga24 Zn24 O96", "side_Å": 12.92, "film's_density_g/cm³": 5.84}, "charge": "0", "metals_about_the_vacant_site_in_the_perfect_film": "InGa2", "atoms_within_4_Å_of_the_defect_or_described_below,_by_their_numbers_in_this_cell,_xyz_in_Å": "the vacant site: 0.00 0.00 0.00; Ga 46: -1.77 -0.09 0.57; In 7: 0.34 -0.04 2.14; O 146: -1.81 1.73 -0.10; O 132: 1.49 -1.66 1.58; O 113: -2.47 -1.10 -0.92; Ga 40: 1.58 -2.50 -0.09; In 16: -0.10 2.98 0.38; O 92: -0.08 -3.06 -0.50; O 102: 0.09 2.13 2.34; O 154: 2.80 -1.50 -0.93; O 73: 1.92 2.78 -0.13; Zn 58: -1.37 -2.66 -1.84; O 134: -2.85 0.59 2.11; O 85: 2.54 0.98 -2.49; O 107: -1.94 1.35 -2.94; Zn 65: 1.67 2.73 -2.17; O 97: -0.13 3.51 -1.75; Zn 51: -3.11 -0.24 -2.50", "about_this_form": ["The film doesn't go back once this defect is undone, so its changes include a lasting rearrangement."], "O": "atom 107", "is": "the most changed O within 4 Å", "neighbours_(and_how_many_O_each_metal_has)": "Ga at 1.84 Å (4 O), Ga at 1.84 Å (4 O), Zn at 2.03 Å (4 O)", "from_the_defect_Å": 3.77, "in_the_perfect_film": "Ga at 1.87 Å (4 O), Ga at 1.93 Å (4 O), Ga at 1.93 Å (4 O)", "moved_from_there_Å": 0.46, "initial-state_shift_in_r²SCAN_eV": 0.0, "of_which_the_change_from_the_perfect_film_eV": -0.89, "absorption_in_the_perfect_film": {"cross-section_in_Mb_at_every_0.5_eV_from_528_eV": {"r²SCAN, whole hole": "0.00 0.00 0.00 0.00 0.00 0.00 0.00 0.01 0.03 0.09 0.26 0.59 1.08 1.38 1.26 1.10 1.00 0.96 0.91 0.85 0.81 0.73 0.59 0.46 0.45 0.52 0.56 0.52 0.44 0.39 0.37 0.34 0.32 0.33 0.38 0.41 0.39 0.38 0.35 0.32 0.35", "r²SCAN, half a hole": "0.00 0.00 0.00 0.00 0.00 0.00 0.00 0.02 0.06 0.13 0.24 0.42 0.73 0.98 1.17 1.28 1.20 1.12 1.13 1.12 1.05 0.97 0.77 0.61 0.64 0.74 0.74 0.67 0.58 0.53 0.47 0.41 0.40 0.45 0.48 0.46 0.45 0.42 0.36 0.38 0.42", "LAK, whole hole": "0.00 0.00 0.00 0.00 0.00 0.00 0.00 0.01 0.03 0.11 0.30 0.65 1.12 1.33 1.22 1.09 0.95 0.92 0.90 0.83 0.77 0.67 0.53 0.43 0.43 0.49 0.53 0.50 0.44 0.40 0.38 0.35 0.32 0.32 0.36 0.39 0.39 0.38 0.35 0.32 0.35"}, "peaks_in_eV_(and_Mb)": {"r²SCAN, whole hole": "534.5 (1.38), 540.9 (0.56), 545.4 (0.41)", "r²SCAN, half a hole": "535.5 (1.28), 540.7 (0.75), 544.9 (0.48)", "LAK, whole hole": "534.5 (1.33), 541.0 (0.53), 545.6 (0.39)"}, "edge_eV": {"r²SCAN, whole hole": 532.97, "r²SCAN, half a hole": 533.05, "LAK, whole hole": 532.91}, "mean_energy_eV": {"r²SCAN, whole hole": 538.72, "r²SCAN, half a hole": 539.14, "LAK, whole hole": 538.69}}, "absorption_with_the_defect": {"cross-section_in_Mb_at_every_0.5_eV_from_528_eV": {"r²SCAN, whole hole": "0.00 0.00 0.00 0.00 0.00 0.00 0.01 0.04 0.09 0.18 0.35 0.67 0.95 1.04 1.06 1.09 1.01 0.93 1.02 0.99 0.80 0.63 0.51 0.47 0.53 0.61 0.63 0.56 0.48 0.39 0.31 0.30 0.35 0.39 0.39 0.37 0.34 0.30 0.30 0.33 0.33", "r²SCAN, half a hole": "0.00 0.00 0.00 0.00 0.00 0.01 0.03 0.06 0.10 0.17 0.32 0.53 0.66 0.75 0.93 1.06 1.07 1.15 1.29 1.25 1.05 0.82 0.69 0.68 0.73 0.81 0.82 0.73 0.60 0.46 0.39 0.43 0.49 0.51 0.48 0.44 0.38 0.36 0.38 0.38 0.36", "LAK, whole hole": "0.00 0.00 0.00 0.00 0.00 0.00 0.02 0.05 0.10 0.20 0.38 0.70 0.95 1.03 1.06 1.04 0.97 0.91 0.99 0.94 0.76 0.60 0.48 0.45 0.50 0.58 0.60 0.55 0.46 0.37 0.29 0.29 0.33 0.38 0.39 0.37 0.33 0.30 0.30 0.33 0.33"}, "peaks_in_eV_(and_Mb)": {"r²SCAN, whole hole": "535.4 (1.09), 537.2 (1.04), 540.8 (0.63), 544.7 (0.40)", "r²SCAN, half a hole": "537.1 (1.30), 540.8 (0.83), 544.4 (0.51)", "LAK, whole hole": "535.0 (1.06), 537.1 (1.00), 540.9 (0.61), 544.9 (0.39)"}, "edge_eV": {"r²SCAN, whole hole": 532.75, "r²SCAN, half a hole": 532.81, "LAK, whole hole": 532.68}, "mean_energy_eV": {"r²SCAN, whole hole": 538.7, "r²SCAN, half a hole": 539.16, "LAK, whole hole": 538.65}}, "change_from_the_perfect_film_eV": {"edge": {"r²SCAN, whole hole": -0.22, "r²SCAN, half a hole": -0.25, "LAK, whole hole": -0.23}, "mean energy": {"r²SCAN, whole hole": -0.03, "r²SCAN, half a hole": 0.02, "LAK, whole hole": -0.04}}, "run_times": ["r²SCAN ground state, with core levels and field gradients, in VASP, 2 runs (167 to 168 atoms): 440 to 934 s each on 16 vCPUs (AMD EPYC).", "r²SCAN single point with a core hole, and its absorption at that density, in VASP, 2 runs (167 to 168 atoms): 1,729 to 2,051 s each on 16 vCPUs (AMD EPYC, Intel Xeon).", "r²SCAN single point with half a core hole, and its absorption at that density, in VASP, 2 runs (167 to 168 atoms): 1,844 to 2,027 s each on 16 vCPUs (Intel Xeon).", "LAK single point with a core hole, and its absorption at that density, in VASP, 2 runs (167 to 168 atoms): 1,904 to 2,729 s each on 16 vCPUs (AMD EPYC).", "LAK ground state, with core levels and field gradients, in VASP, 2 runs (167 to 168 atoms): 636 to 970 s each on 16 vCPUs (AMD EPYC, Intel Xeon)."]}